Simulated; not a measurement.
{"formula": "Co10GeB3", "space_group": "Fm-3m", "property": "magnetic ground state among collinear orders", "method": {"name": "r²SCAN", "program": "dft", "known_error": "On metals of V to Ni other than oxides and halides in our tests, it told rightly whether a magnet has a net moment or is an antiferromagnet in 82 of 96, made strong magnets' net moments 14% too large on average, and gave moments to 13 of 22 that have no magnetic order. Its competing phases and elements may have used any of our builds. Put on one zero, their energies agreed within 0.13 meV per atom in nine of ten, but about one magnetic run in fifty ended in another state."}, "notes": ["The moments are spins alone, and a site's is that within a sphere whose radius is about 0.4 of its atom's shortest bond.", "A label such as Co1 counts that element's sites, in the structure's order.", "Moments that are too large can reverse the polarisation's sign, as they do in iron.", "r²SCAN puts the magnetic metals Cr, Fe and Co too low in energy beside many of their compounds, so one that has been made can seem unstable, most of all where that element is among its competing phases.", "In our tests r²SCAN made most magnetic metals' net moments too large, a few by over half. A weak moment can be several times too large, and even a large one may not be real."], "caution": "Some of these results are doubtful; see the notes after them.", "values": {"magnetic_order": "ferromagnetic", "kind_of_order_is_decided_in_this_method": true, "net_moment_μB_per_formula_unit": 11.76, "magnetisation_T": 0.99, "site_moments_μB": {"Co1": 0.73, "Co2": 1.65, "Ge": -0.03, "B": -0.09}, "spin_polarisation_at_fermi_level_percent": -73, "list_of_orders": [{"order": "parallel spins", "energy_meV_per_magnetic_atom": 0}, {"order": "parallel spins on Co2 with Co1 opposed", "energy_meV_per_magnetic_atom": 32}, {"order": "spins opposed in 2/3 of the Co2–Co2 pairs at 2.41 Å, none at 2.45 Å and 1/3 of the Co1–Co2 pairs at 2.57 Å", "energy_meV_per_magnetic_atom": 60}, {"order": "spins opposed in all of the Co2–Co2 pairs at 2.41 Å, 1/3 at 2.45 Å and half of the Co1–Co2 pairs at 2.57 Å (0.3 to 1.6 μB on Co)", "energy_meV_per_magnetic_atom": 123}]}, "structure": {"cell": {"a": 10.333}, "sites": [["Co", "32f", 0.3803, 0.3803, 0.3803], ["Co", "48h", 0, 0.1675, 0.1675], ["Ge", "8c", 0.25, 0.25, 0.25], ["B", "24e", 0.2796, 0, 0]], "relaxed_in": "r²SCAN", "starting_structure": "a calculated one from the Alexandria database"}, "ground_state": {"method": "r²SCAN", "program": "dft", "energy_above_hull_meV_per_atom": 61}, "notes_on_the_results": {"notes": ["By their coarse meshes of k-points, the list's energies can be several meV off.", "The polarisation is averaged over about 0.1 eV, and is negative since it favours the minority spin.", "This is the lowest state found from ten collinear starts. The list's distances and energies, per Co, are from rougher runs with fewer k-points, on the structure relaxed from parallel spins. With the two compared states relaxed and with the full k-points, the best other state lies 54 meV per Co higher. The list leaves out further states, from +70 up."]}}